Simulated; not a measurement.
{"formula": "Li3Ce2ScSe6", "space_group": "C2/m", "property": "effective masses", "method": {"name": "r²SCAN without spin–orbit coupling or phonons, as the bare bands' conductivity masses, averaged over each edge's carriers at 300 K", "program": "The DFT code and BoltzTraP2 26.3.1", "known_error": "We have no test on magnets or on bands as narrow as its holes', whose masses depend strongly on the functional, and whose real carriers often hop as small polarons."}, "notes": ["A carrier's mass is the harmonic mean over directions.", "The distance to the next band is the least at one k-point, among the states within 0.1 eV of the edge.", "The moments are held in their order, which a real crystal may have lost at 300 K. Another order, even of nearly the same energy, can halve or double a heavy mass.", "Values are capped at 50 mₑ. A heavier mass is only rough, and the interpolation's noise can make it far too light.", "Coordinates of k are in the reciprocal axes of the conventional cell.", "The remaining notes are on the crystal's structure and ground state.", "r²SCAN leaves the 4f electron of trivalent Ce at the Fermi level, which can make an insulator a metal. A partly filled 4f shell has several states in r²SCAN, and a calculation can end in one that is up to 0.1 eV per atom above the lowest.", "Beside the open 4f shell of trivalent Ce, Eu or Yb, the gap in r²SCAN usually opens at the 4f levels, and was 4 to 8 times too narrow in our tests on five oxides.", "r²SCAN can choose the wrong magnetic order, or give one to a crystal that really has none."], "caution": "Some of these results are doubtful; see the notes after them.", "values": {"electron_mass_mₑ": 0.82, "electron_masses_by_direction_mₑ": {"along [101]": 0.73, "along b": 0.74, "at 2° from [10−1]": 1.1}, "electron_density_of_states_mass_mₑ": 1.2, "effective_density_of_conduction_states_at_300_K_per_cm3": 3.1e+19, "conduction_bottom_at": "zone-boundary point k = (0, 1, 0)", "distance_to_the_next_conduction_band_of_its_spin_eV": 0.17, "hole_mass_mₑ": "over 50", "hole_masses_by_direction_mₑ": {"at 4° from c": "over 50", "at 4° from the normal to the bc plane": "over 50", "along b": "over 50"}, "hole_density_of_states_mass_mₑ": 36, "effective_density_of_valence_states_at_300_K_per_cm3": 5.5e+21, "valence_top_at": "zone-boundary point k = (0, 1, 0)", "distance_to_the_next_valence_band_of_its_spin_eV": 1.33}, "structure": {"cell": {"a": 7.147, "b": 12.445, "c": 6.873, "beta": 109.62}, "sites": [["Li", "2a", 0, 0, 0], ["Li", "4g", 0, 0.3495, 0], ["Ce", "4h", 0, 0.1682, 0.5], ["Sc", "2d", 0, 0.5, 0.5], ["Se", "4i", 0.267, 0, 0.7472], ["Se", "8j", 0.2374, 0.3449, 0.7525]], "relaxed_in": "r²SCAN", "starting_structure": "a calculated one from the Alexandria database"}, "ground_state": {"method": "r²SCAN", "program": "dft", "energy_above_hull_meV_per_atom": 18, "magnetic_order": "antiferromagnetic", "kind_of_order_is_decided_in_this_method": false}, "notes_on_the_results": {"notes": ["Holes, whose edge lies at the zone-boundary point k = (0, 1, 0): 540 mₑ at 4° from c, 1500 at 4° from the normal to the bc plane and 1800 along b, with a harmonic mean of 970. Their density-of-states mass, with all bands and valleys, is 36.5 mₑ. At the edge's own wavevector, the next band of its spin lies 1.79 eV lower. Among the states within 0.1 eV of the edge, that vertical distance falls to about 1.33 eV.", "HSE06 puts the valence top at Γ, so the holes' masses may differ from these.", "The gap of these bands, 0.72 eV, is well under HSE06's, 2.43, so their edges may be other states than the real ones, or have other shapes.", "The conduction band may be cerium's 4f, which r²SCAN misplaces.", "The remaining notes are on the crystal's structure and ground state.", "The magnetic order is undecided, since the lowest states are too close to rank with confidence.", "The gap depends on the order: in r²SCAN and on the same k-points, another state, with a net moment of 2.0 μB per formula unit, has a gap that is 0.10 eV narrower."]}, "run_times": {"this_property": ["r²SCAN single point with band energies, 5 runs (12 atoms, 135 k-points, spin-polarised): from 2.9 min (bands at 64 k-points) to 5.2 min (bands at 320 k-points) on 16 vCPUs (Intel Xeon), summing to 21 min.", "BoltzTraP2, band interpolation and Boltzmann transport (12 atoms, 12 bands, 504 irreducible k-points): 10 s on 4 vCPUs (AMD EPYC).", "Together these used 5.6 vCPU-hours."]}}